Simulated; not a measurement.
{"formula": "SrCuF4", "space_group": "I4/mcm", "property": "band gap and magnetic moments under pressure", "method": {"name": "r²SCAN, from cells of slightly less and more volume with the shape and atoms relaxed, at 0 K", "program": "dft", "known_error": "In our tests of r²SCAN on nine mostly stiff crystals without moments, the gap's dE/d ln V was on average 1.0 eV from the measured one and its dE/dP 7 meV per GPa, though a soft crystal's error per GPa can be many times that, and those tests say nothing of a magnet's slopes."}, "notes": ["The remaining notes are on the crystal's structure and ground state.", "r²SCAN can choose the wrong magnetic order, or give one to a crystal that really has none."], "caution": "Some of these results are doubtful; see the notes after them.", "structure": {"cell": {"a": 5.66, "c": 10.591}, "sites": [["Sr", "4a", 0, 0, 0.25], ["Cu", "4d", 0, 0.5, 0], ["F", "16l", 0.1697, 0.6697, 0.1241]], "relaxed_in": "r²SCAN", "starting_structure": "a measured one from the Crystallography Open Database"}, "values": {"gap_slope_with_pressure_meV_per_GPa": 1.1, "gap_slope_with_log_volume_eV": -0.08, "least_direct_gap_slope_with_log_volume_eV": -0.26, "log_moment_slope_with_log_volume": 0.05, "hydrostatic_bulk_modulus_GPa": 73.7}, "ground_state": {"method": "r²SCAN", "program": "dft", "energy_above_hull_meV_per_atom": 0, "band_gap_eV": 2.51, "magnetic_order": "antiferromagnetic"}, "notes_on_the_results": {"notes": ["With 2% less and more volume (steps of 0.02 in ln V), and the shape and atoms relaxed, in the same magnetic order, the pressure changes by +1.54 and −1.40 GPa, which is a bulk modulus of 73.7 GPa. Each 1% of volume changes a by 0.40% and c by 0.19%.", "The r²SCAN gap changes by +1 meV when squeezed and by −2 meV when stretched, so dE/d ln V is −0.08 eV and dE/dP is 1.1 meV per GPa.", "The least direct gap changes by +5 meV when squeezed and by −5 meV when stretched, so its dE/d ln V is −0.26 eV and its dE/dP is 3.5 meV per GPa.", "The integral of the spin density's size, which is 0.18 μB per atom, changes by −0.10% when squeezed and by +0.10% when stretched, so d ln m/d ln V is 0.05.", "A slope of under 1 eV in the volume is within the method's error, so even its sign is unsure.", "The remaining notes are on the crystal's structure and ground state.", "Learned potentials relaxed some other structures of this formula and put them higher, and DFT didn't calculate them, so one may still be lower.", "Without a U, the gap in r²SCAN of a compound with moments on an open d shell can be several times too narrow."]}, "run_times": {"this_property": ["r²SCAN relaxation in a fixed cell, 5 runs (24 atoms, 128 k-points, spin-polarised): from 14 s (1 step) to 21 s (4 steps) on 16 vCPUs, summing to 86 s.", "r²SCAN single point with band energies, 3 runs (24 atoms, 128 k-points, bands at 46 k-points, spin-polarised): 20 to 27 s each on 16 vCPUs, summing to 74 s.", "Together these used 43 vCPU-minutes."]}}